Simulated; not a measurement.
{"property": "core-level binding energies and their shifts (XPS)", "surface": "bare Ge(100), with buckled dimers (p(2×2))", "species": "What this step leaves on the surface.", "step": "Further dissociation, on bare Ge(100), with buckled dimers (p(2×2)): first ZnEt₂ dissociates at its bond to Et; and in this step the fragment gives Et to the face", "equation": "ZnEt* → Zn* + Et*", "notation": "A star marks what is bound to the surface. Et is ethyl.", "molecules": ["ZnEt₂, diethylzinc (DEZ)"], "structure_from": "r²SCAN+rVV10 in our DFT code relaxed it, after a search with a learned potential. In that functional the step's energy is -0.46 eV, where a negative one is downhill. That doesn't show that the step occurs, and the product may have lower forms.", "series": ["Core levels after a step on several surfaces: first ZnEt₂ dissociates at its bond to Et; and in this step the fragment gives Et to the face, changing the surface", "Core levels after a step on bare Ge(100), with buckled dimers (p(2×2)): ZnEt₂ loses one Et after another, the first as it arrives from the gas, changing the number of ligands already lost"], "slab": "The slab was cut from the bulk crystal, with 7 atomic layers and an H-capped back. The lowest 2 layers and their H are held. Here its cell has 56 Ge, 26 H, Zn and 4 C in all, on 1.28 nm², which makes 0.78 of the added species per nm². The p(2×2) buckling stands in for the real face's closely related c(4×2).", "definition": "A binding energy is the energy that takes one electron out of that atom's core shell, with the other electrons relaxed and the nuclei held, as in the main line of an X-ray photoelectron spectrum (XPS). It counts from the clean face's vacuum level, with the substrate's own lines held where they are on the clean face, as spectra are aligned in practice. A measured spectrum counts from the sample's Fermi level, and so lies several eV lower, so it's the distances between the lines here, the substrate's included, that compare with one. A shift is this line less the other, so that a positive one is a higher binding energy. Its initial-state part is the change in the depth of the shell's Kohn–Sham level without a hole, and its final-state part is the rest, which is negative where the hole is better screened. Satellites, multiplets and vibrations are left out.", "method": "Plane-wave PAW DFT in VASP 6.6.1, in r²SCAN, HSE06 and PBEsol, all on that one structure, with a cutoff of 450 eV, real-space projectors, Gaussian smearing of 0.05 eV, a shifted 2×2 mesh, and the Coulomb kernel cut off across the vacuum. The PAW files are Ge_d, H, Zn and C. Each energy is the difference of two self-consistent total energies, with and without the hole (ΔSCF). The hole is spherical and has no spin, and the rest of the core is frozen. The runs have no spin. The electron leaves the slab. Our own classical correction turns the thin slab, with a hole in every cell, into a thick solid with one hole. It treats the hole as a charge in a layered dielectric (after Komsa and Pasquarello, Phys. Rev. Lett. 110, 095505, 2013), whose permittivity is the slab's own answer to a field in r²SCAN. With a hole the bands' fillings are held, with few or no empty bands, so VASP's warnings of too few bands and of their order are expected. The energy is minimised until a step gains under 3 meV, or for at most 16 steps (twice, if those still gain over 30), in PBEsol from the ground state's orbitals, and then in each other functional from the last one's. That aims at the state which grows out of the ground state, though where the hole pulls an empty level down, electrons can drift into it. Ge's 3d shell is in the valence, so a hole in its 3p shell stands in for one in 3d. HSE06 took one point of that mesh, plus r²SCAN's change from there to the whole mesh. Charges are Bader's, from critic2, and count the hole's own. They're only a rough guide to a shift, since a hole makes its atom's basin swell, and the border between two atoms of one element moves easily. So a species' gain of Bader electrons overstates what the hole draws from the slab, most of all where its atom is bonded to the surface. A bond here is a distance within about 0.4 Å of the sum of two covalent radii.", "scale": "The calculation gives only differences, so each functional is made to match one measured line of each element, which no shift depends on: Zn 2p3/2 at 1021.8 eV from the Fermi level in zinc (as given by the X-Ray Data Booklet), with HSE06 made to match r²SCAN on ZnMe2 gas instead; C 1s at 290.84 eV in CH4 gas (as given by Wang and Chong, 2025); Ge 3d5/2 at 36.85 eV in GeH4 gas (our estimate from the unresolved doublet's 36.9 eV in Perry and Jolly, 1973, on a later calibration). ", "known_errors": "Our lab check was on bare and ended faces of Si, Ge, diamond and SiC, small organic molecules on Si and Ge, and bare III–V faces. r²SCAN missed 31 measured shifts between two lines of one element in one sample by 0.12 eV on average, or 25% of their mean size (HSE06 by 0.12 eV and PBEsol by 0.14 eV), and by 0.6 at most, and had the right sign in 24 of the 25 of 0.2 eV or more. It missed 6 distances between lines of unlike elements by 0.17 eV on average, or 0.06% (HSE06 by 0.16 eV and PBEsol by 0.24 eV), and by 0.3 at most. In a change of those from one species or surface to another it missed by 0.23 eV, or 25% of the changes' mean size. That met our own marks. It had no case like this one, with such a species on this sort of substrate, so these values' errors may be larger. The scale of Zn is set in a metallic crystal, and carries over to other materials less well. On such scales r²SCAN's binding energies of gases were off from measurements by -0.1 to +0.1 eV for Sn, -1.2 to -0.3 eV for Ti, -1.1 to -0.3 eV for Cr, +0.3 to +0.4 eV for Fe and +0.2 to +0.9 eV for Co (at most 0.3%), and no other element was tested. A distance between such a line and another element's has that error too, and shifts between like compounds should be surer. On the molecules by which we chose the PAW files, r²SCAN's shifts differed on average from those of all-electron PySCF, whose whole core relaxes, by 0.14 eV for Zn (6%; 3 molecules; 0.29 eV in the final-state part alone), 0.05 eV for C (1%; 10 molecules; 0.03 eV in the final-state part alone) and 0.04 eV for Ge (1%; 5 molecules; 0.10 eV in the final-state part alone). In tests on a few insulators and semiconductors, a line moved by 0.03 eV on average and 0.16 at most with the holes twice as far apart, at the same coverage (21 holes, in PBEsol); by 0.03 eV on average and 0.10 at most with a thicker slab (9 holes, in PBEsol); by 0.01 eV on average and 0.08 at most with a finer k-mesh (15 holes, in PBEsol); by 0.03 eV on average and 0.13 at most with a cutoff of 600 eV and exact projectors (9 holes, in r²SCAN). No shift of a surface species from a free molecule was checked against measurements, and such a one also has the error of the face's vacuum level. The lines are for this coverage, and include the field of the species in the other cells. In three PBEsol tests outside metals, a quarter of the coverage moved a line by 0.14 to 0.37 eV, or 14 to 27% of the species' change to the vacuum level. A line also depends on its structure: bonds 0.02 Å shorter moved one molecule's Hf 4f by 0.22 eV.", "substrate": {"about": "Its own lines are of a hole on one atom near the clean slab's middle, which is only 4 Å under its outermost atoms, moved by their initial-state shifts to the mean of that element's atoms there.", "binding_energy_eV": {"Ge 3d5/2": {"r²SCAN": 33.8, "HSE06": 33.82, "PBEsol": 33.82}}, "standard_deviation_of_those_atoms'_levels_in_r²SCAN_eV": {"Ge": 0.07}, "electronic_permittivity_in_the_slab's_middle_in_r²SCAN": 14.9, "change_of_the_vacuum_level_from_the_clean_face's_in_r²SCAN_eV": -0.52}, "lines": [{"line": "Zn 2p3/2", "atom": "Zn1", "which_is": "Zn, bonded to 2 Ge of the surface", "atoms_like_it_with_itself": 1, "bond_lengths_ang": {"surface Ge": [2.51, 2.56]}, "height_over_the_clean_face's_outermost_heavy_atom_ang": 0.5, "binding_energy_eV": {"r²SCAN": 1026.99, "HSE06": 1027.09, "PBEsol": 1026.78}, "shifts": [{"from": "free ZnEt2's Zn bonded to 2 C", "eV": {"r²SCAN": -1.42, "HSE06": -1.32, "PBEsol": -1.58}, "initial-state_part_in_r²SCAN_eV": 1.09, "final-state_part_in_r²SCAN_eV": -2.51}], "in_r²SCAN": {"bader_charge_without_and_with_the_hole_e": [0.31, 0.56], "species'_gain_of_bader_electrons_with_the_hole": 0.64, "correction_for_the_hole's_images_already_included_eV": 2.21}}, {"line": "C 1s", "atom": "C2", "which_is": "C in C2H5, bonded to 2 H and C, and to Ge of the surface", "atoms_like_it_with_itself": 2, "bond_lengths_ang": {"H": [1.09, 1.09], "C": [1.52], "surface Ge": [1.99]}, "height_over_the_clean_face's_outermost_heavy_atom_ang": 1.4, "binding_energy_eV": {"r²SCAN": 288.71, "HSE06": 288.72, "PBEsol": 288.74}, "shifts": [{"from": "free ZnEt2's C bonded to 2 H, C and Zn", "eV": {"r²SCAN": -0.74, "HSE06": -0.75, "PBEsol": -0.88}, "initial-state_part_in_r²SCAN_eV": 1.27, "final-state_part_in_r²SCAN_eV": -2.01}], "in_r²SCAN": {"bader_charge_without_and_with_the_hole_e": [-0.31, -1.16], "species'_gain_of_bader_electrons_with_the_hole": 0.46, "range_of_the_like_atoms'_initial-state_shifts_from_this_one_eV": [0.0, 0.12], "correction_for_the_hole's_images_already_included_eV": 2.47}}, {"line": "C 1s", "atom": "C3", "which_is": "C in C2H5, bonded to 3 H and C", "atoms_like_it_with_itself": 2, "bond_lengths_ang": {"H": [1.09, 1.09, 1.09], "C": [1.52]}, "height_over_the_clean_face's_outermost_heavy_atom_ang": 1.4, "binding_energy_eV": {"r²SCAN": 289.51, "HSE06": 289.51, "PBEsol": 289.43}, "shifts": [{"from": "free ZnEt2's C bonded to 3 H and C", "eV": {"r²SCAN": -0.86, "HSE06": -0.87, "PBEsol": -0.98}, "initial-state_part_in_r²SCAN_eV": 0.94, "final-state_part_in_r²SCAN_eV": -1.8}], "in_r²SCAN": {"bader_charge_without_and_with_the_hole_e": [-0.04, -1.09], "species'_gain_of_bader_electrons_with_the_hole": 0.23, "correction_for_the_hole's_images_already_included_eV": 2.55}}, {"line": "Ge 3d5/2", "atom": "Ge4", "which_is": "surface Ge bonded to 3 Ge, and to Zn of the species", "atoms_like_it_with_itself": 2, "bond_lengths_ang": {"Ge": [2.46, 2.46, 2.63], "species Zn": [2.51]}, "height_over_the_clean_face's_outermost_heavy_atom_ang": -0.4, "binding_energy_eV": {"r²SCAN": 33.58, "HSE06": 33.64, "PBEsol": 33.64}, "shifts": [{"from": "the substrate's own line", "eV": {"r²SCAN": -0.22, "HSE06": -0.18, "PBEsol": -0.19}, "initial-state_part_in_r²SCAN_eV": -0.12, "final-state_part_in_r²SCAN_eV": -0.1}], "in_r²SCAN": {"bader_charge_without_and_with_the_hole_e": [-0.12, -0.43], "range_of_the_like_atoms'_initial-state_shifts_from_this_one_eV": [0.0, 0.13], "correction_for_the_hole's_images_already_included_eV": 2.21}}, {"line": "Ge 3d5/2", "atom": "Ge5", "which_is": "surface Ge bonded to 3 Ge, and to C of the species", "atoms_like_it_with_itself": 1, "bond_lengths_ang": {"Ge": [2.47, 2.48, 2.57], "species C": [1.99]}, "height_over_the_clean_face's_outermost_heavy_atom_ang": -0.3, "binding_energy_eV": {"r²SCAN": 33.61, "HSE06": 33.64, "PBEsol": 33.64}, "shifts": [{"from": "the substrate's own line", "eV": {"r²SCAN": -0.19, "HSE06": -0.18, "PBEsol": -0.19}, "initial-state_part_in_r²SCAN_eV": -0.32, "final-state_part_in_r²SCAN_eV": 0.13}], "in_r²SCAN": {"bader_charge_without_and_with_the_hole_e": [0.36, 0.07], "correction_for_the_hole's_images_already_included_eV": 2.24}}, {"line": "Ge 3d5/2", "atom": "Ge6", "which_is": "surface Ge bonded to 3 Ge, and to C of the species", "atoms_like_it_with_itself": 1, "bond_lengths_ang": {"Ge": [2.5, 2.51, 2.63], "species C": [1.98]}, "height_over_the_clean_face's_outermost_heavy_atom_ang": -0.3, "binding_energy_eV": {"r²SCAN": 33.89, "HSE06": 33.95, "PBEsol": 33.89}, "shifts": [{"from": "the substrate's own line", "eV": {"r²SCAN": 0.09, "HSE06": 0.13, "PBEsol": 0.07}, "initial-state_part_in_r²SCAN_eV": 0.04, "final-state_part_in_r²SCAN_eV": 0.05}], "in_r²SCAN": {"bader_charge_without_and_with_the_hole_e": [0.41, 0.08], "correction_for_the_hole's_images_already_included_eV": 2.23}}], "agreement_of_the_functionals": {"shifts_whose_sign_they_agree_on": 5, "shifts_whose_sign_they_disagree_on": 0, "other_shifts_within_0.1_eV_of_zero_in_one_or_more": 1, "their_mean_span": "0.11 eV, or 18% of the shifts' mean size"}, "clean_face's_top_atoms'_binding_energies_in_r²SCAN_eV": ["Ge bonded to 3 Ge, 0.0 Å deep: 33.29", "Ge bonded to 4 Ge, 1.6 Å deep: 33.65", "Ge bonded to 3 Ge, 0.8 Å deep: 33.86"], "structure": {"about": "In Å, with z along the outward normal. The atoms with lines are numbered, and the rest of the species and the slab's nearest atoms follow.", "cell_ang": [[11.313, 0.0, 0.0], [0.0, 11.313, 0.0], [0.0, 0.0, 23.0]], "atoms": ["Zn1 0.00 0.00 0.00", "C2 -1.54 -4.06 0.84", "C3 -6.21 -5.20 0.91", "Ge4 1.64 -1.67 -0.93", "Ge5 -0.84 -4.80 -0.87", "Ge6 -7.88 -3.58 -0.82", "C -2.53 -2.92 0.65", "H -2.91 -2.54 1.60", "H -2.06 -2.08 0.12", "H -3.39 -3.23 0.05", "H -2.00 -4.90 1.39", "H -0.67 -3.74 1.42", "C -7.25 -4.09 0.98", "H -5.34 -4.90 0.33", "H -5.87 -5.49 1.91", "H -6.62 -6.10 0.43", "H -8.13 -4.41 1.54", "H -6.85 -3.20 1.47", "Ge -0.04 -2.90 -2.24", "Ge 2.86 0.04 -2.21", "Ge -2.78 -5.68 -2.12", "Ge -5.91 -2.76 -2.13", "Ge -8.78 -5.55 -2.07", "Ge -1.67 1.72 -0.87", "Ge 0.91 -6.64 -0.49", "Ge -2.91 0.09 -2.25", "Ge -5.06 -0.63 -1.34"]}, "run_times": ["the ground state of a slab in VASP, in PBEsol and then r²SCAN, with its answer to a field (87 atoms): 1,013 s on 16 vCPUs (AMD EPYC).", "the ground state of a slab in VASP, in PBEsol and then r²SCAN and then HSE06 (87 atoms): 2,132 s on 16 vCPUs (AMD EPYC).", "a core hole of a slab in VASP, in PBEsol and then r²SCAN, 6 runs (87 atoms): 543 to 708 s each on 16 vCPUs (AMD EPYC).", "a core hole of a slab in VASP, in PBEsol and then r²SCAN and then HSE06, 6 runs (87 atoms): 1,341 to 1,742 s each on 16 vCPUs (AMD EPYC, Intel Xeon)."]}